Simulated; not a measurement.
{"formula": "Pd8In2Al", "space_group": "Immm", "property": "Bader charges", "method": {"name": "r²SCAN, with Bader's analysis of the density", "program": "our DFT code", "known_error": "In our tests on over 100 crystals, our DFT code's and VASP's mean charges of an element differed by 0.01 e in the median, and by about 0.3 e at most, in perchlorates, where our DFT code's match a calculation with all the electrons."}, "notes": ["Sites are numbered by element in the order of the structure's list, and are given only where an element's atoms differ by 0.05 e or more.", "A Bader charge is not an oxidation state: in a salt it's usually smaller, and in an alloy it also counts how the atoms share the space.", "Our own script averages the atoms' charges, and gives any maximum of the density on a bond between two like atoms of a non-metal or metalloid to those atoms.", "Electrons between the atoms, as in an electride, count as an atom's unless the density has a maximum there."], "values": {"mean_charges_e": {"Pd": -0.44, "In": 0.8, "Al": 1.92}, "charges_of_unlike_sites_e": {"Pd1": -0.41, "Pd2": -0.24, "Pd3": -0.55}, "mean_basin_volumes_Å3": {"Pd": 17.7, "In": 14.8, "Al": 6.1}}, "structure": {"cell": {"a": 4.496, "b": 5.942, "c": 13.269}, "sites": [["Pd", "4g", 0, 0.2546, 0], ["Pd", "4i", 0, 0, 0.1741], ["Pd", "8l", 0, 0.2398, 0.359], ["In", "4j", 0.5, 0, 0.3163], ["Al", "2b", 0, 0.5, 0.5]], "relaxed_in": "r²SCAN", "starting_structure": "a calculated one from the Alexandria database"}, "ground_state": {"method": "r²SCAN", "program": "our DFT code", "energy_above_hull_meV_per_atom": 79, "magnetic_order": "none"}, "run_times": {"this_property": ["Our DFT code, r²SCAN single point with Bader charges (11 atoms, 480 k-points): 83 s on 4 vCPUs (Intel Xeon)."]}}